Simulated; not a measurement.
{"formula": "CoOs(NH3)6(SCN)6", "space_group": "P-1", "property": "orbital make-up of the electronic states", "method": {"name": "r²SCAN+rVV10, with Löwdin's projections of the states", "program": "our DFT code", "known_error": "In our tests on 61 crystals, our DFT code and VASP agreed within 0.05 eV on a centre and 1 point on a share nine times in ten, but another choice of orbitals often changes a share by 10 to 60% of itself, and typically moves a centre by 0.1 eV, or by 0.3 for an early metal's d and 0.7 for a metal's p."}, "notes": ["Our DFT code projects the states on free atoms' orbitals, made orthogonal by Löwdin's method, and our own script averages over energy, so counts and shares are approximate.", "A shell's centre is the mean energy of the middle 80% of its filled states, over all its element's atoms, and its marks are the means around their 10% and 90% points. Its count includes its share of the bonds, so a formally empty shell has one too.", "What a shell has below the lowest energy that is counted, as in the 2s bands of N, O and F, is left out, so its count can be short.", "Energies are from the valence-band top, and states are counted down to −12 eV. A shell may have gaps between its marks, so its centre is a mean and needn't be a level. Weight in a distant band can pull a mark far out, and the centre too.", "The shares of the highest filled and the lowest empty state are means over any states that are degenerate with them. Those within 0.3 eV can differ, since a flatter band nearby can outweigh that state.", "The rest of the states lies in shells that aren't named, such as most elements' outer s, or in no orbital, as between the atoms. Most metals' empty p shells aren't projected on, so their neighbours' counts and shares take in part of that weight.", "These states are calculated without spin–orbit coupling, which would split Os 5d.", "The remaining notes are on the crystal's structure and ground state.", "Without a U, the gap in r²SCAN+rVV10 of a compound with moments on an open d shell can be several times too narrow.", "The magnetic orders were compared without spin–orbit coupling, which is strong on Os, and can change which is lowest.", "r²SCAN+rVV10 can choose the wrong magnetic order, or give one to a crystal that really has none."], "caution": "The crystal's structure or ground state is in some doubt; see the notes after the results.", "values": {"filled_shells": {"Co 3d": {"electrons_per_atom": 7.4, "centre_eV": -2.11, "lower_mark_eV": -5.4, "upper_mark_eV": -1.5}, "Os 5d": {"electrons_per_atom": 6.7, "centre_eV": -2.4, "lower_mark_eV": -6.7, "upper_mark_eV": -0.1}, "C 2p": {"electrons_per_atom": 2.2, "centre_eV": -4.88, "lower_mark_eV": -6.6, "upper_mark_eV": -3.6}, "N 2p": {"electrons_per_atom": 3.9, "centre_eV": -5.64, "lower_mark_eV": -8.7, "upper_mark_eV": -2.6}, "H 1s": {"electrons_per_atom": 0.4, "centre_eV": -8.07, "lower_mark_eV": -9.1, "upper_mark_eV": -6.1}, "S 3p": {"electrons_per_atom": 4.2, "centre_eV": -3.72, "lower_mark_eV": -7.8, "upper_mark_eV": -1.1}}, "shares_within_0.3_eV_of_the_valence_band_top_percent": {"Os 5d": 49, "S 3p": 34, "N 2p": 12, "C 2p": 1, "the rest": 4}, "shares_within_0.3_eV_of_the_conduction_band_bottom_percent": {"Os 5d": 62, "S 3p": 23, "N 2p": 9, "C 2p": 2, "the rest": 4}, "shares_of_the_highest_filled_state_percent": {"Os 5d": 50, "S 3p": 33, "N 2p": 12, "C 2p": 1, "the rest": 4}, "shares_of_the_lowest_empty_state_percent": {"Os 5d": 62, "S 3p": 22, "N 2p": 10, "C 2p": 2, "the rest": 4}, "other_spins_edge_below_the_valence_band_top_eV": 0.18, "other_spins_edge_above_the_conduction_band_bottom_eV": 1.68, "top_and_bottom_have_opposite_spins": false}, "structure": {"cell": {"a": 7.988, "b": 8.06, "c": 8.099, "alpha": 100.25, "beta": 96.59, "gamma": 98.47}, "sites": [["Co", "1a", 0, 0, 0], ["Os", "1h", 0.5, 0.5, 0.5], ["C", "2i", 0.1627, 0.6843, 0.4017], ["C", "2i", 0.3164, 0.5824, 0.8439], ["C", "2i", 0.4126, 0.1591, 0.6799], ["N", "2i", 0.0348, 0.911, 0.7671], ["N", "2i", 0.0869, 0.2293, 0.9661], ["N", "2i", 0.1259, 0.8154, 0.3818], ["N", "2i", 0.1809, 0.5893, 0.8831], ["N", "2i", 0.2312, 0.9658, 0.0776], ["N", "2i", 0.4097, 0.1213, 0.8126], ["H", "2i", 0.001, 0.7814, 0.7293], ["H", "2i", 0.0318, 0.0345, 0.3182], ["H", "2i", 0.0412, 0.3231, 0.0414], ["H", "2i", 0.0457, 0.24, 0.8448], ["H", "2i", 0.1604, 0.9406, 0.7527], ["H", "2i", 0.2169, 0.2601, 0.9835], ["H", "2i", 0.2415, 0.8399, 0.0437], ["H", "2i", 0.2665, 0.9973, 0.2057], ["H", "2i", 0.3219, 0.0319, 0.0232], ["S", "2i", 0.2, 0.4959, 0.4369], ["S", "2i", 0.4079, 0.2014, 0.4868], ["S", "2i", 0.487, 0.4213, 0.2031]], "relaxed_in": "r²SCAN+rVV10", "starting_structure": "a measured one from the Crystallography Open Database"}, "ground_state": {"method": "r²SCAN+rVV10", "program": "our DFT code", "energy_above_hull_meV_per_atom": 148, "magnetic_order": "ferromagnetic", "kind_of_order_is_decided_in_this_method": false}, "notes_on_the_results": {"notes": ["The remaining notes are on the crystal's structure and ground state.", "The crystal's relaxation began in space group R-3 with 44 atoms in the primitive cell, and didn't keep that symmetry.", "The magnetic order is undecided, since the lowest states are too close to rank with confidence. The spins lie 8.0 Å or more apart and hardly couple, so they would be paramagnetic at all but the lowest temperatures."]}, "run_times": {"this_property": ["Our DFT code, r²SCAN+rVV10 single point with density of states (44 atoms, 4×4×4 k-mesh, 7×7×7 k-mesh for the density of states, spin-polarised): 3.6 min on 16 vCPUs (AMD EPYC)."]}}